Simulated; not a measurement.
{"series": "recombinative desorption, as the reaction changes (crystal: Si₀.₅Ge₀.₅; face: (001)-2×1; cover of the other sites: none; site: neighbouring atoms of two dimers in one row; strain: that of growth on Si)", "what_changes": "the reaction", "about": "These values are gathered from the members' own records, and the series may have further members that aren't given here. A pair of members is compared in the methods that have both. The methods disagree on it if two put it in opposite orders, each by more than any stated margin, and it's otherwise too close to tell if one is within that margin. Signs are counted likewise. A percentage is null where the mean size is within the margin. Agreement between methods doesn't show that they're right.", "quantities": [{"quantity": "the barrier from the lowest earlier minimum on the surface to the saddle, in eV", "methods_and_checks": ["Plane-wave PAW DFT on slabs in the DFT code, with no zero-point terms. A learned potential proposed the structures, r²SCAN+rVV10 converged them, and any other method is a single point on those. This sort of step missed our check against measurements. Against 6 measured barriers to the desorption of H₂ from Si, Ge and diamond, and of HCl and HBr from Ge, with zero-point terms added and the lowest of our mechanisms for each, r²SCAN+rVV10 was off by 0.33 eV on average (15% of their mean size), and too high in 4. On the same structures the error was 0.34 eV (15%) in HSE06-D3(BJ), 0.43 eV (19%) in rev-vdW-DF2, 0.49 eV (21%) in RPBE. Of 8 differences over 0.3 eV between those cases, r²SCAN+rVV10 had the right sign in 8, and was off by 0.63 eV (39%) on average. Most of the references rest on desorption peaks with an assumed prefactor, and are uncertain by about 15%. The largest misses, on diamond, are each for one mechanism. RPBE has no dispersion term, so can put a state that dispersion binds, as it does a large adsorbed molecule, far too high. The methods' agreement is therefore also counted without it."], "members": [{"member": "Cl* + H* → HCl(g), at neighbouring atoms of two dimers in one row (Si–Cl and Si–H)", "note": "Its own record lists a doubt. Its saddle is very loose, or another motion's.", "r²SCAN+rVV10": 2.31, "HSE06-D3(BJ)": 2.2, "rev-vdW-DF2": 2.1, "RPBE": 2.07}, {"member": "H* + H* → H₂(g), at neighbouring atoms of two dimers in one row (Si–H and Si–H)", "note": "Its own record lists a doubt. The program warned of one of its states in HSE06-D3(BJ).", "r²SCAN+rVV10": 2.67, "HSE06-D3(BJ)": 2.77, "rev-vdW-DF2": 2.16, "RPBE": 2.16}], "agreement": {"margin": 0.03, "all methods but RPBE": {"on_each_member's_sign": {"agree": 2, "disagree": 0}, "on_each_pair's_order": {"agree": 1, "disagree": 0}}, "all methods": {"on_each_member's_sign": {"agree": 2, "disagree": 0}, "on_each_pair's_order": {"agree": 1, "disagree": 0}}, "HSE06-D3(BJ) against r²SCAN+rVV10": {"on_each_member's_sign": {"agree": 2, "disagree": 0}, "on_each_pair's_order": {"agree": 1, "disagree": 0}, "mean_difference": -0.005, "mean_absolute_difference_as_percent_of_the_mean_size": 4.2, "mean_absolute_difference_in_changes_between_members_as_percent_of_their_mean_size": 58.3}, "rev-vdW-DF2 against r²SCAN+rVV10": {"on_each_member's_sign": {"agree": 2, "disagree": 0}, "on_each_pair's_order": {"agree": 1, "disagree": 0}, "mean_difference": -0.36, "mean_absolute_difference_as_percent_of_the_mean_size": 14.5, "mean_absolute_difference_in_changes_between_members_as_percent_of_their_mean_size": 83.3}, "RPBE against r²SCAN+rVV10": {"on_each_member's_sign": {"agree": 2, "disagree": 0}, "on_each_pair's_order": {"agree": 1, "disagree": 0}, "mean_difference": -0.375, "mean_absolute_difference_as_percent_of_the_mean_size": 15.1, "mean_absolute_difference_in_changes_between_members_as_percent_of_their_mean_size": 75.0}}}, {"quantity": "the largest rise on the whole way from the reactants to the products, any desorption included, in eV", "methods_and_checks": ["Plane-wave PAW DFT on slabs in the DFT code, with no zero-point terms. A learned potential proposed the structures, r²SCAN+rVV10 converged them, and any other method is a single point on those. This sort of step missed our check against measurements. Against 6 measured barriers to the desorption of H₂ from Si, Ge and diamond, and of HCl and HBr from Ge, with zero-point terms added and the lowest of our mechanisms for each, r²SCAN+rVV10 was off by 0.33 eV on average (15% of their mean size), and too high in 4. On the same structures the error was 0.34 eV (15%) in HSE06-D3(BJ), 0.43 eV (19%) in rev-vdW-DF2, 0.49 eV (21%) in RPBE. Of 8 differences over 0.3 eV between those cases, r²SCAN+rVV10 had the right sign in 8, and was off by 0.63 eV (39%) on average. Most of the references rest on desorption peaks with an assumed prefactor, and are uncertain by about 15%. The largest misses, on diamond, are each for one mechanism. RPBE has no dispersion term, so can put a state that dispersion binds, as it does a large adsorbed molecule, far too high. The methods' agreement is therefore also counted without it."], "members": [{"member": "Cl* + H* → HCl(g), at neighbouring atoms of two dimers in one row (Si–Cl and Si–H)", "note": "Its own record lists a doubt.", "r²SCAN+rVV10": 2.65, "HSE06-D3(BJ)": 2.56, "rev-vdW-DF2": 2.38, "RPBE": 2.07}, {"member": "H* + H* → H₂(g), at neighbouring atoms of two dimers in one row (Si–H and Si–H)", "note": "Its own record lists a doubt. The program warned of one of its states in HSE06-D3(BJ).", "r²SCAN+rVV10": 2.67, "HSE06-D3(BJ)": 2.77, "rev-vdW-DF2": 2.16, "RPBE": 2.16}], "agreement": {"margin": 0.03, "all methods but RPBE": {"on_each_member's_sign": {"agree": 2, "disagree": 0}, "on_each_pair's_order": {"agree": 0, "disagree": 1}}, "all methods": {"on_each_member's_sign": {"agree": 2, "disagree": 0}, "on_each_pair's_order": {"agree": 0, "disagree": 1}}, "HSE06-D3(BJ) against r²SCAN+rVV10": {"on_each_member's_sign": {"agree": 2, "disagree": 0}, "on_each_pair's_order": {"agree": 0, "disagree": 0, "too_close_to_tell": 1}, "mean_difference": 0.005, "mean_absolute_difference_as_percent_of_the_mean_size": 3.6, "mean_absolute_difference_in_changes_between_members_as_percent_of_their_mean_size": null}, "rev-vdW-DF2 against r²SCAN+rVV10": {"on_each_member's_sign": {"agree": 2, "disagree": 0}, "on_each_pair's_order": {"agree": 0, "disagree": 0, "too_close_to_tell": 1}, "mean_difference": -0.39, "mean_absolute_difference_as_percent_of_the_mean_size": 14.7, "mean_absolute_difference_in_changes_between_members_as_percent_of_their_mean_size": null}, "RPBE against r²SCAN+rVV10": {"on_each_member's_sign": {"agree": 2, "disagree": 0}, "on_each_pair's_order": {"agree": 0, "disagree": 0, "too_close_to_tell": 1}, "mean_difference": -0.545, "mean_absolute_difference_as_percent_of_the_mean_size": 20.5, "mean_absolute_difference_in_changes_between_members_as_percent_of_their_mean_size": null}}}, {"quantity": "the reaction energy, in eV", "methods_and_checks": ["Plane-wave PAW DFT on slabs in the DFT code, with no zero-point terms. A learned potential proposed the structures, r²SCAN+rVV10 converged them, and any other method is a single point on those. This sort of step missed our check against measurements. Against 6 measured barriers to the desorption of H₂ from Si, Ge and diamond, and of HCl and HBr from Ge, with zero-point terms added and the lowest of our mechanisms for each, r²SCAN+rVV10 was off by 0.33 eV on average (15% of their mean size), and too high in 4. On the same structures the error was 0.34 eV (15%) in HSE06-D3(BJ), 0.43 eV (19%) in rev-vdW-DF2, 0.49 eV (21%) in RPBE. Of 8 differences over 0.3 eV between those cases, r²SCAN+rVV10 had the right sign in 8, and was off by 0.63 eV (39%) on average. Most of the references rest on desorption peaks with an assumed prefactor, and are uncertain by about 15%. The largest misses, on diamond, are each for one mechanism. RPBE has no dispersion term, so can put a state that dispersion binds, as it does a large adsorbed molecule, far too high. The methods' agreement is therefore also counted without it."], "members": [{"member": "Cl* + H* → HCl(g), at neighbouring atoms of two dimers in one row (Si–Cl and Si–H)", "note": "Its own record lists a doubt.", "r²SCAN+rVV10": 2.65, "HSE06-D3(BJ)": 2.56, "rev-vdW-DF2": 2.38, "RPBE": 2.02}, {"member": "H* + H* → H₂(g), at neighbouring atoms of two dimers in one row (Si–H and Si–H)", "note": "Its own record lists a doubt.", "r²SCAN+rVV10": 1.77, "HSE06-D3(BJ)": 1.7, "rev-vdW-DF2": 1.49, "RPBE": 1.31}], "agreement": {"margin": 0.03, "all methods but RPBE": {"on_each_member's_sign": {"agree": 2, "disagree": 0}, "on_each_pair's_order": {"agree": 1, "disagree": 0}}, "all methods": {"on_each_member's_sign": {"agree": 2, "disagree": 0}, "on_each_pair's_order": {"agree": 1, "disagree": 0}}, "HSE06-D3(BJ) against r²SCAN+rVV10": {"on_each_member's_sign": {"agree": 2, "disagree": 0}, "on_each_pair's_order": {"agree": 1, "disagree": 0}, "mean_difference": -0.08, "mean_absolute_difference_as_percent_of_the_mean_size": 3.6, "mean_absolute_difference_in_changes_between_members_as_percent_of_their_mean_size": 2.3}, "rev-vdW-DF2 against r²SCAN+rVV10": {"on_each_member's_sign": {"agree": 2, "disagree": 0}, "on_each_pair's_order": {"agree": 1, "disagree": 0}, "mean_difference": -0.275, "mean_absolute_difference_as_percent_of_the_mean_size": 12.4, "mean_absolute_difference_in_changes_between_members_as_percent_of_their_mean_size": 1.1}, "RPBE against r²SCAN+rVV10": {"on_each_member's_sign": {"agree": 2, "disagree": 0}, "on_each_pair's_order": {"agree": 1, "disagree": 0}, "mean_difference": -0.545, "mean_absolute_difference_as_percent_of_the_mean_size": 24.7, "mean_absolute_difference_in_changes_between_members_as_percent_of_their_mean_size": 19.3}}}]}